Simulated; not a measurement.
{"formula": "Sr2CaLaTe4", "space_group": "P2/m", "property": "optical response and colour of a metal", "method": {"name": "r²SCAN+rVV10", "program": "dft", "known_error": "In our tests on 21 metals, its reflectance near 633 nm missed the measured one by 4 percentage points in the median, but by 19 to 28 in copper, TiN and AuAl₂, and in an earlier test by 38 in VN."}, "notes": ["The spectrum is that of independent particles, without local fields or spin–orbit coupling. The free electrons' damping isn't calculated, but taken as 0.1 eV. The transitions between bands are smeared by 0.1 eV, and their lifetimes, which would smooth peaks and dips, are left out.", "A reflectance is a flat surface's at normal incidence, and the colour is that of its mirror reflection in daylight. They and ε are means over polarisations. The film is free-standing and has that mean ε, and the sunlight is AM1.5G. The sphere is far smaller than the wavelength, and a value for a range is a mean over photon energy.", "r²SCAN+rVV10 misplaces the f levels of La, so the transitions from or to them are unreliable.", "The lowest plasmon is taken as the first energy at which ε₁ rises through zero with an ε₂ under 2, or under 5 if that zero is sharp. The strongest peak of energy loss can lie far higher."], "structure": {"cell": {"a": 7.984, "b": 4.594, "c": 8.016, "beta": 109.32}, "sites": [["Sr", "1a", 0, 0, 0], ["Sr", "1e", 0.5, 0.5, 0], ["Ca", "1f", 0, 0.5, 0.5], ["La", "1g", 0.5, 0, 0.5], ["Te", "2m", 0.2431, 0, 0.7394], ["Te", "2n", 0.2484, 0.5, 0.257]], "relaxed_in": "r²SCAN+rVV10", "starting_structure": "a calculated one from the Alexandria database"}, "values": {"unscreened_plasma_energy_of_free_electrons_eV": 2.85, "least_unscreened_plasma_energy_over_polarisations_eV": 2.69, "polarisation_of_plasmon_and_onset": "none, as they are those of the mean ε", "lowest_plasmon_eV": 1.11, "interband_onset_eV": 0.76, "width_of_clear_window_above_plasmon_eV": 0.06, "reflectance_percent": {"450 nm": 22, "550 nm": 16, "633 nm": 13, "650 nm": 13}, "permittivity_at_633_nm": {"ε1": 4.6, "ε2": 0.55}, "interband_ε2": {"0.5 eV": 0.13, "0.75 eV": 0.89, "1 eV": 0.96, "1.25 eV": 1.2, "1.5 eV": 1.0, "2 eV": 0.45, "3 eV": 1.5, "5 eV": 6.9}, "colour_CIELAB": {"L*": 47, "a*": -1, "b*": -11, "C*": 11}, "sunlight_absorbed_by_an_opaque_piece_percent": 76, "daylight_through_a_10_nm_film_percent": 89, "width_of_hyperbolic_range_eV": 0.0, "absorption_of_a_small_sphere_in_water_um2_per_um3": {"400 to 700 nm": 1.8, "700 to 1350 nm": 11}, "mean_interband_ε2_from_800_to_2500_nm": 0.96}, "ground_state": {"method": "r²SCAN+rVV10", "program": "dft", "energy_above_hull_meV_per_atom": 36, "magnetic_order": "none"}, "notes_on_the_results": {"notes": ["The free electrons' plasma energy is 2.85 eV (3.0 along b, 2.9 at 54° from c and 2.7 at 35° from a). With the transitions between bands, the lowest plasmon lies at 1.11 eV, where the mean ε₁ rises through zero and ε₂, with the free electrons' part, is 1.5.", "Up to 8 eV, the mean ε₂ of the transitions between bands has local peaks of 1.5 at 0.9 eV, 1.4 at 1.3 eV, 8.1 at 4.4 eV and 9.7 at 5.6 eV. It first reaches 1 at 0.76 eV. It stays under 1 from the plasmon up to 1.17 eV, which is a clear window of 0.06 eV, less than the transitions are smeared by.", "At 633 nm, depending on the polarisation, the reflectance runs from 11 to 14%, a contrast of 3 points.", "Between 0.5 and 5 eV, a small sphere of it in water absorbs with its most prominent peak at 0.93 eV, where its cross-section for each volume is 49 μm² per μm³ and ε is −3.2 + 1.3i for the polarisation that absorbs most. The sphere's plasmon needs ε₁ near −3.5 and a small ε₂.", "From 6.17 eV to 6.53 eV, ε₁ is negative for one polarisation and positive for another, and that is the widest of several such stretches. But to count as hyperbolic it has to be larger in size than ε₂ in both, and no such range is 0.05 eV wide. Within that stretch it comes nearest at 6.36 eV, where ε is −1.1 + 7.0i along b and 0.32 + 6.9i at 11° from c."]}, "run_times": {"this_property": ["r²SCAN+rVV10 single point with independent-particle optics (8 atoms, 240 k-points, 120-point k-mesh for the optics, 155 bands, k·p interpolation between the k-points): 52 s on 16 vCPUs (AMD EPYC)."]}}